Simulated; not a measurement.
{"formula": "Bi6HfO8(PO4)2", "space_group": "C2", "property": "point defect", "of": {"defect": "F on O's site", "site": ["O", "2b", 0, 0.7638, 0.5]}, "method": {"name": "r²SCAN supercell at one k-point, searched from several starting structures in PBEsol, corrected for its size, and set against HSE06's band edges", "program": "VASP 6.6.1, with our DFT code for the band edges and the permittivity, and pydefect 0.10.1 for the correction"}, "notes": ["The remaining notes are on the crystal's structure and ground state.", "With spin–orbit coupling a gap in r²SCAN is usually too narrow, so it needn't be nearer the real one than the gap without."], "caution": "Some of these results are doubtful; see the notes after them.", "values": {"host_band_gap_eV": 4.11, "stable_charges": [1, 0, -1], "transition_levels": [{"charges": "+1/0", "above_valence_band_eV": 3.83, "below_conduction_band_eV": 0.28, "kind": "electron localised at the defect"}, {"charges": "0/-1", "above_valence_band_eV": 3.86, "below_conduction_band_eV": 0.26}], "formation_energy_with_fermi_level_at_valence_band_top_eV": {"+1": -2.17, "0": 1.67, "-1": 5.52}, "formation_energy_with_fermi_level_in_mid_gap_eV": -0.11, "growth_for_these_energies": {"favours_the_defect": "most", "chemical_potentials_from_elements_at_0_K_eV": {"F": -3.58, "O": -2.25}, "in_equilibrium_with": ["elemental Bi", "solid HfO₂ from the Materials Project", "solid BiOF from the Materials Project", "solid BiPO₄ from the Materials Project"]}, "unpaired_electrons": {"+1": 0, "0": 1, "-1": 0}, "capture_of_a_carrier": {"charge_before": 0, "captures": "hole", "zero_phonon_line_eV": 3.83, "relaxation_energy_eV": 1.28, "mean_phonon_energy_meV": 43, "huang_rhys_factor": 29.8, "classical_barrier_to_nonradiative_capture_eV": 1.27, "emission_peak_if_radiative_eV": 2.55, "emission_width_at_300_K_eV": 0.67}}, "structure": {"cell": {"a": 15.581, "b": 5.458, "c": 11.429, "beta": 132.78}, "sites": [["Bi", "4c", 0.0089, 0, 0.3503], ["Bi", "4c", 0.1654, 0.4974, 0.6786], ["Bi", "4c", 0.1799, 0.5556, 0.0174], ["Hf", "2a", 0, 0.9827, 0], ["P", "4c", 0.1326, 0.4794, 0.2774], ["O", "2b", 0, 0.2493, 0.5], ["O", "2b", 0, 0.7638, 0.5], ["O", "4c", 0.0507, 0.6972, 0.166], ["O", "4c", 0.0683, 0.2427, 0.172], ["O", "4c", 0.1383, 0.4644, 0.4144], ["O", "4c", 0.1465, 0.7367, 0.8189], ["O", "4c", 0.1474, 0.2304, 0.8142], ["O", "4c", 0.1529, 0.9294, 0.058], ["O", "4c", 0.2486, 0.5017, 0.318]], "relaxed_in": "r²SCAN", "starting_structure": "a guess, made by putting other elements into another crystal's structure, and relaxing or resizing it with learned potentials"}, "ground_state": {"method": "r²SCAN", "program": "our DFT code", "energy_above_hull_meV_per_atom": 0, "magnetic_order": "none"}, "notes_on_the_results": {"notes": ["Charges from +1 to −1 were calculated, in a supercell of 75 atoms whose images lie 11.3 Å apart. There, at one mean-value k-point, away from Γ, VASP relaxed 14 defect structures with PBEsol, and then, with r²SCAN, the best at each charge that the defect held. A relaxation stops, often at its first step in the second functional, once it is predicted to gain under 4 meV more in the first or 8 meV in the second, and that gain is counted. One that runs out of steps may have up to 50 meV left. The size correction (after Kumagai and Oba) uses a static permittivity of 19 to 47 by axis. Of three sites it is on the one that is lowest at a charge of +1, by 0.59 and 1.07 eV in PBEsol. Its other charges were started only there, and on another site its levels may differ. Of the nine sites that O has, only three were calculated.", "Aligned by the mean electrostatic potential, HSE06's valence-band top lies 0.53 eV below r²SCAN's, and its conduction-band bottom 0.22 eV above r²SCAN's, whose gap is 3.36 eV with the supercell's settings. These values leave out spin–orbit coupling, which narrows the ground state's gap by 0.35 eV. Unless it is said below, a deep level stays put while those edges move, so its depth changes by that edge's shift.", "At the level (+1/0) the electron is localised on a single Bi (one with 1 F and 4 O neighbours). Its energy is taken from the orbital that it fills, in the distorted cell with that orbital empty, since r²SCAN would spread it out, and moves with the conduction-band bottom from r²SCAN to HSE06.", "At a charge of +1, it has 4 Bi at 2.40 to 2.50 Å and 4 O at 2.58 to 2.80 Å, where O had 4 Bi at 2.22 to 2.40 Å and 4 O at 2.65 to 2.81 Å. At a charge of −1, it has 2 Bi at 2.19 to 2.27 Å and 3 O at 2.69 to 2.78 Å, where O had 4 Bi at 2.22 to 2.40 Å and 3 O at 2.65 to 2.69 Å (of which 2 Bi are now 2.79 to 2.86 Å away), and lies 1.0 Å off the site. At a charge of 0 the defect has the localised electron. 63% of its orbital is on one Bi. The Bi's 4 bonds to O, of 2.15 to 2.66 Å, change by between −0.04 and +0.48 Å, and its bond to F, of 2.41 Å, lengthens by 0.36 Å. The Bi moves 0.22 Å relative to those neighbours.", "At a charge of 0 the defect can capture a hole from the valence-band top, which frees 3.83 eV. The atoms then move, by 6.9 amu^½ Å in mass-weighted distance, and give 1.28 eV to phonons, so the emission peaks at 2.55 eV. Of that relaxation, 0.33 eV is the correction for the cell's size, mostly for the ions' polarisation beyond it. The motion and its forces are only those within the cell. By the forces that set off that motion, the phonons' mean energy is 43 meV, and so the Huang–Rhys factor is 30. That makes the band 0.55 eV wide at half its height in the cold, and 0.67 eV at 300 K. The two states' parabolas cross 1.3 eV up, which is the classical barrier to capture without light. Any error in HSE06's gap passes into these energies. Stiff modes rule the phonons' mean energy, so the Huang–Rhys factor is a lower bound. The hole is taken from its band's edge, though by this method it first traps itself in this crystal, by 0.53 eV, which would lower the zero-phonon line by as much. In our tests in GaN, this method's emission peaks were 0.15 to 0.9 eV too low.", "F₂ and O₂ are taken as no richer than at 1000 K and 1 bar, and all else is at 0 K. With the Fermi level less than 2.17 eV above the valence-band top its energy is below zero, so it would form until it had pushed the Fermi level back.", "The charge 0 is stable by only 0.01 eV, which is within this method's error, so it may not be stable at all. Only the nearest neighbours are listed, so longer bonds may be left out. In such a compound of Bi, HSE06's gap may be too wide as well as too narrow, and the levels' depths err with it. The edges' error also passes into the formation energies of charged states, and of those with a shallow or localised carrier.", "The remaining notes are on the crystal's structure and ground state.", "Without spin–orbit coupling, a wide gap in r²SCAN of an oxide of Bi is typically within about 10% of the measured edge of absorption."], "on_the_method": {"known_error": "Twenty donors' levels were 0.15 eV from measured ones on average, but the seven deeper than 0.1 eV were 0.4 off and the worst 1.4; formation energies were 0.5 eV off for Schottky and Frenkel pairs, nearly all in halides, and a like calculation of neutral oxygen vacancies was 0.8 eV off."}}, "run_times": {"this_property": ["Our DFT code, r²SCAN single point (25 atoms, 24 k-points): 18 s on 4 vCPUs (AMD EPYC).", "Our DFT code, HSE06 single point with band energies (25 atoms, 24 k-points, bands at 1 k-point): 2.7 min on 16 vCPUs (AMD EPYC).", "Our DFT code, r²SCAN single point with band energies (25 atoms, 72 k-points, bands at 4 k-points): 15 s on 16 vCPUs (AMD EPYC).", "Our DFT code, r²SCAN DFPT Γ-point phonons, permittivity and Born charges with their ground state (25 atoms, 24 k-points, further k-points of its own for the field's response): 1.8 min on 16 vCPUs (AMD EPYC).", "Our DFT code, r²SCAN DFPT Γ-point phonons with their ground state (25 atoms, 120 k-points): 4.3 min on 16 vCPUs (AMD EPYC).", "pydefect, finite-size charge corrections, 16 runs: 2 to 4 s each on 4 vCPUs, summing to 41 s.", "Its runs, timed or not, include those on the perfect crystal, and any on an element, but not those behind its hull of competing phases."]}}